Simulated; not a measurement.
{"formula": "CsAmS2", "space_group": "R-3m", "property": "orbital make-up of the electronic states", "method": {"name": "r²SCAN+rVV10, with Löwdin's projections of the states", "program": "our DFT code", "known_error": "In our tests on 61 crystals, our DFT code and VASP agreed within 0.05 eV on a centre and 1 point on a share nine times in ten, but another choice of orbitals often changes a share by 10 to 60% of itself, and typically moves a centre by 0.1 eV, or by 0.3 for an early metal's d and 0.7 for a metal's p."}, "notes": ["Our DFT code projects the states on free atoms' orbitals, made orthogonal by Löwdin's method, and our own script averages over energy, so counts and shares are approximate.", "A shell's centre is the mean energy of the middle 80% of its filled states, over all its element's atoms, and its marks are the means around their 10% and 90% points. Its count includes its share of the bonds, so a formally empty shell has one too.", "Energies are from the Fermi level, and states are counted down to −12 eV, or −17 for Cs 5p, Am 6d and S 3p. A shell may have gaps between its marks, so its centre is a mean and needn't be a level. Weight in a distant band can pull a mark far out, and the centre too.", "In reality the 5f states of Am are much changed by spin–orbit coupling and by correlation, which are left out, so their figures are only a rough guide.", "Densities of states are of both spins, and are converged to about 5%, except beside narrow peaks and in dips. Those at the Fermi level are averaged over about 0.1 eV, so beside a steep edge they take in its tail.", "The empty d shell of Cs isn't projected on, though those of Ca, Sr and Ba are. So the other atoms' figures take in part of that weight, and can read up to about a fifth higher than they would beside one of those three.", "The rest of the states lies in shells that aren't named, such as most elements' outer s, or in no orbital, as between the atoms. Most metals' empty p shells aren't projected on, so their neighbours' counts and shares take in part of that weight.", "The d shell of Am is wide enough to take in part of the neighbours' states, so its weight in the filled states and at the Fermi level can be too high.", "These states are calculated without spin–orbit coupling, which would split Cs 5p.", "The remaining notes are on the crystal's structure and ground state.", "Nearly all the compounds of Am from which the hull is built are copies of like elements' compounds, so a missing competing phase is likelier than usual.", "A partly filled 5f shell has several states in r²SCAN, and a calculation can end in one that is up to 0.1 eV per atom above the lowest, with another gap and another ranking of the magnetic orders. In our tests against measurement, r²SCAN bound trivalent americium too weakly, by about 0.8 eV for each Am atom, and tetravalent by 0.4. So it can make americium divalent where it really isn't.", "The ground state's moments on americium are the spins alone, without the orbital moments that spin–orbit coupling brings. In trivalent americium, the usual kind, the orbital moment cancels the spin, so americium may really have no moment.", "r²SCAN puts the filled 5f levels of americium too high and the empty ones too low, which can close a gap, and then makes its magnetic order unreliable.", "r²SCAN+rVV10 can give a metal moments that are too large, or that the real one lacks, and can choose the wrong order."], "caution": "The crystal's structure or ground state is in some doubt; see the notes after the results.", "structure": {"cell": {"a": 4.184, "c": 23.797}, "sites": [["Cs", "3a", 0, 0, 0], ["Am", "3b", 0, 0, 0.5], ["S", "6c", 0, 0, 0.2273]], "relaxed_in": "r²SCAN+rVV10", "starting_structure": "a guess, made by putting other elements into another crystal's structure, with its cell estimated from like compounds, by learned potentials and a fit to DFT's volumes"}, "values": {"filled_shells": {"Cs 5p": {"electrons_per_atom": 5.9, "centre_eV": -9.13, "lower_mark_eV": -9.6, "upper_mark_eV": -8.9}, "Am 6d": {"electrons_per_atom": 1.9, "centre_eV": null, "lower_mark_eV": null, "upper_mark_eV": -2.0}, "Am 5f": {"electrons_per_atom": 6.4, "centre_eV": -0.95, "lower_mark_eV": -2.0, "upper_mark_eV": -0.4}, "S 3p": {"electrons_per_atom": 4.7, "centre_eV": -2.52, "lower_mark_eV": -3.6, "upper_mark_eV": -1.7}}, "states_at_the_fermi_level_per_eV_per_atom": 0.58, "mean_states_per_eV_per_atom_in_ranges_from_the_fermi_level": {"−1.5 to 0 eV": 1.0, "−0.3 to 0 eV": 0.37, "0 to 0.3 eV": 0.57, "0 to 1.5 eV": 0.17}, "shares_at_the_fermi_level_percent": {"Am 5f": 74, "S 3p": 21, "Am 6d": 2, "the rest": 3}, "states_at_the_fermi_level_per_eV_per_atom_of_its_element": {"Am 6d": 0.041, "Am 5f": 1.74, "S 3p": 0.24}}, "ground_state": {"method": "r²SCAN+rVV10", "program": "our DFT code", "energy_above_hull_meV_per_atom": 0, "magnetic_order": "ferromagnetic", "kind_of_order_is_decided_in_this_method": false}, "notes_on_the_results": {"notes": ["Part of Am 6d lies far down, among the s bands, which pull its lower mark down to −12.3 eV, and can pull its centre too, which comes out at −4.70 eV, so neither is given as a value.", "Within 1.5 eV of the Fermi level the density of states, per eV and atom and averaged over about 0.1 eV, is highest (2.40) at −0.80 eV. It stays above half of that from −1.03 to −0.53 eV. Unaveraged, it is under 0.002, as in a gap or a very light band, from about +0.77 to +1.27 eV.", "The remaining notes are on the crystal's structure and ground state.", "The magnetic order is undecided, since the lowest states are too close to rank with confidence."]}, "run_times": {"this_property": ["Our DFT code, r²SCAN+rVV10 single point with density of states (4 atoms, 10×10×10 k-mesh, 18×18×18 k-mesh for the density of states, spin-polarised): 55 s on 16 vCPUs (Intel Xeon)."]}}